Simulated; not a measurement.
{"formula": "ScIrH3", "space_group": "Cmcm", "property": "relaxed structure and formation energy", "method": {"name": "r²SCAN", "program": "dft", "known_error": "On compounds other than oxides and halides in our tests, it missed measured formation enthalpies by 0.06 eV per atom and volumes by 1.6% on average. Its competing phases and elements may have used any of our builds. Put on one zero, their energies agreed within 0.13 meV per atom in nine of ten, but about one magnetic run in fifty ended in another state."}, "notes": ["A learned potential took the relaxation's first steps, and DFT finished it. No distortion of lower symmetry was looked for, except any that an order of spins or orbitals brings, so the crystal may be unstable against one.", "The values with spin–orbit coupling rest on a further run, with no atom moved. All the others leave it out.", "The hull is built from a list of measured and predicted phases of these elements, in the same method. Most of those were relaxed by a learned potential and then loosely by DFT, which in a few left the potential's cell as it was.", "In our tests the cohesive energies of 22 transition metals missed by 0.4 eV per atom on average, and a compound carries its elements' errors in proportion.", "The states at the Fermi level are averaged over about 0.1 eV.", "The formation energy leaves out zero-point energy, which matters with so much hydrogen.", "A label such as H1 counts that element's sites, in the structure's order.", "The formation energy is relative to hcp Sc (ferromagnetic in r²SCAN, unlike the real metal; the moments lower that metal by about 40 meV per Sc atom), fcc Ir and H₂ molecules.", "Our list of phases has no other structure of this formula, so none was compared."], "values": {"formation_energy_eV_per_atom": -0.652, "energy_above_hull_meV_per_atom": 0, "cohesive_energy_eV_per_atom": 4.28, "band_gap_eV": 0.0, "states_at_fermi_level_per_eV_per_atom": 0.1, "unenhanced_sommerfeld_coefficient_mJ_per_K2_per_mol_of_atoms": 0.24, "density_g_per_cm3": 9.02, "volume_Å3_per_atom": 8.84, "magnetic_order": "none", "formation_energy_with_spin_orbit_eV_per_atom": -0.645, "band_gap_with_spin_orbit_eV": 0.0, "states_at_fermi_level_with_spin_orbit_per_eV_per_atom": 0.11, "dimensions_of_bonding": 3, "is_polar": false, "nearest_neighbours_Å": {"Ir–H": 1.65, "Sc–H": 2.25}, "neighbours": {"Sc": "9 H at 2.25 to 2.31 Å and 7 Ir (2 at 2.90, 4 at 2.92 and 1 at 3.16 Å)", "Ir": "4 H (2 at 1.65 and 2 at 1.84 Å), 2 Ir at 2.87 Å and 7 Sc (2 at 2.90, 4 at 2.92 and 1 at 3.16 Å)", "H1": "2 Ir at 1.84 Å (179° apart) and 3 Sc (2 at 2.26 and 1 at 2.27 Å)", "H2": "1 Ir at 1.65 Å and 3 Sc (2 at 2.25 and 1 at 2.31 Å)"}, "shortest_distances_of_other_pairs_Å": {"Sc–Sc": 3.47}, "lowest_mixture_of_other_formulas": [{"formula": "ScH3", "space_group": "P6_3cm", "share_of_atoms": 0.686, "formation_energy_eV_per_atom": -0.602, "structure_is_by_analogy": true}, {"formula": "ScIr7", "space_group": "Fm-3m", "share_of_atoms": 0.229, "formation_energy_eV_per_atom": -0.389, "structure_is_from": "Alexandria"}, {"formula": "H2", "share_of_atoms": 0.086}], "energy_above_that_mixture_meV_per_atom": -150}, "structure": {"cell": {"a": 3.684, "b": 10.816, "c": 4.439}, "sites": [["Sc", "4c", 0, 0.1235, 0.25], ["Ir", "4c", 0, 0.4159, 0.25], ["H", "4c", 0, 0.914, 0.25], ["H", "8f", 0, 0.308, 0.5127]], "relaxed_in": "r²SCAN", "before_relaxation": {"source": "a calculated one, made by putting other elements into a structure from the Materials Project or the Crystallography Open Database and relaxing it with the learned potential PET-OMat", "space_group": "Cmcm", "cell": {"a": 3.688, "b": 10.85, "c": 4.475}, "sites": [["Sc", "4c", 0, 0.1256, 0.25], ["Ir", "4c", 0, 0.4154, 0.25], ["H", "4c", 0, 0.916, 0.25], ["H", "8f", 0, 0.3073, 0.5162]]}}, "notes_on_the_results": {"notes": ["Through its 9 H, Sc shares edges with 8 Sc and 5 Ir, and corners with 2 Sc and 2 Ir. Through its 4 H, Ir shares edges with 5 Sc, and corners with 2 Sc and 2 Ir (Ir–H–Ir 179°).", "The relaxed crystal is itself among the listed phases, one from Alexandria.", "No lower state came from starting with parallel spins."]}, "run_times": {"relaxation_and_ground_state": ["r²SCAN single point, 5 runs (10 atoms): from 4 s (120 k-points, spin-polarised) to 20 s (420 k-points, spin-polarised, light settings) on 4 vCPUs, summing to 52 s.", "r²SCAN relaxation, 2 runs (10 atoms): 6 s (420 k-points, 7 steps) and 8 s (1,050 k-points, 4 steps) on 16 vCPUs (Intel Xeon).", "r²SCAN single point with band energies (10 atoms, 480 k-points, bands at 369 k-points): 9 s on 16 vCPUs (Intel Xeon).", "r²SCAN single point with density of states (10 atoms, 300 k-points, 2,400-point k-mesh for the density of states): 8 s on 16 vCPUs (Intel Xeon).", "r²SCAN+SOC single point with density of states (10 atoms, 300 k-points, 2,400-point k-mesh for the density of states): 23 s on 16 vCPUs (Intel Xeon).", "Together these used 18 vCPU-minutes."]}}